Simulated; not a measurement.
{"step": "cyclo[C(CH2CH3)(SiH2)CHCHCHCH]* → (EtCp)* + SiH2*", "abbreviations": {"EtCp": "ethylcyclopentadienyl, C7H9"}, "face": "NiSi(010)", "about": "Part of a network of reactions for the thermal atomic layer deposition of NiSi on itself. The slab was cut from the crystal at rev-vdW-DF2's lattice (a = 5.156, b = 3.364, c = 5.600 Å), and is 6.7 Å thick, with its lowest 40% of atoms held and Ni and Si outermost. In rev-vdW-DF2 its surface energy is 16% above that of the lowest face that was tried, (111), at chemical potentials midway between those of the film's equilibria with its two neighbouring solids. In rev-vdW-DF2's tests of this slab with Cl, CO and an adatom, a finer k-mesh than the energies' moved an energy of adsorption by up to 0.01 eV (0.9%), a wider cell (where the site was the same) by 0.05 eV (3.9%), and more held layers by 0.03 eV (2.3%), where the percentages are of those energies' mean size. Large adsorbates in the wide cell also shift the top atoms sideways, by up to 0.5 Å, which those tests don't cover. ", "method": "Plane-wave PAW DFT in our DFT code. rev-vdW-DF2 made the structures and vibrations, from starts that learned potentials proposed, and r²SCAN+rVV10, optB88-vdW and RPBE are single points on those structures. optB88-vdW is close kin to rev-vdW-DF2, so their agreement shows little, and RPBE has no dispersion, so it binds large fragments too weakly. A star marks what is adsorbed. Each fragment is alone in its cell on a clean face, where a film that grows is crowded and rough. Energies are electronic, with no zero-point energy unless they say so. The slab is Ni40Si40, with its lowest 32 atoms held, in a cell of 1.16 nm² by 25 Å, with a dipole correction. Its k-mesh is 2×2 shifted for structures and 3×3 shifted for energies, which are extrapolated from a Gaussian smearing of 0.2 eV. Each energy had a search for lower electronic states. rev-vdW-DF2's also tested for a magnet, and the other methods have spin only where it found one. Wavenumbers are with the slab held still, so by the reduced mass the stretch of a bond to one of its atoms is too low, by up to about half where that atom is much the lighter. Reactants and products are each at their lowest found, and apart, from runs that aren't among those timed here. Atoms count as bonded within 1.22 times the sum of their covalent radii plus 0.1 Å, and hollows of different stacking aren't told apart.", "search": "The learned potential PET-MAD began 18 scans and 40 guesses with the bonds half made, and refined the lowest, which it also tried at 24 other places. Another learned potential climbed from 32 copies of the lowest tops. DFT tried 3 of the lowest paths, and a lower one may exist. Moves between sites and conformers are taken to be faster than the step. One calculator jumped between all these structures, which is the likely cause of any warning on its trajectory's energy.", "known_errors": ["Against 15 barriers of small molecules on Ru, Rh, Ir and NiAl, derived from measurements (three are those of functionals that match molecular beams, one of them RPBE), the mean absolute error was 0.41 eV (46% of the mean size) in rev-vdW-DF2, 0.50 (55%) in r²SCAN+rVV10, 0.35 (39%) in optB88-vdW and 0.16 (18%) in RPBE. On average rev-vdW-DF2 put the 7 from the gas 0.56 eV (77%) too low, the 5 splittings on the surface 0.29 eV (31%) too low and the 3 recombinations 0.28 eV (22%) too high. In rev-vdW-DF2, 29 differences between them of over 0.2 eV (0.87 on average) were 58% off, and 86% had the right sign. So rev-vdW-DF2 missed our pass mark (0.2 eV and 25%, with differences under 50% off and 85% right in sign). RPBE met it. Trends between faces are barely tested. No measured case had a halogen, a precursor or a large ligand, or was on Mo or a silicide.", "A random 162 steps were searched again on PET-MAD alone, about three times as hard and from another seed. In rev-vdW-DF2 its top was over 0.1 eV lower (about 14% of a typical barrier) in 24, and that much higher in 11. Only 10 of the lower ones were converged saddles that lead to the products, and those were at most 0.5 eV lower.", "As a test of the program alone, VASP made r²SCAN+rVV10 single points on the same structures for 1099 steps of smaller fragments without spin. Its barriers differed from our DFT code's by a mean 0.004 eV (0.6% of their mean size), and by at most 0.03."], "outcome": "The top is a saddle that was converged on DFT's forces, with a negative curvature along its mode. DFT relaxations from its two sides gave the structures before and after it. Those could stop at 0.05 eV/Å, so either may be a shelf and no true minimum.", "top_above_the_reactants_eV": {"rev-vdW-DF2": 0.77, "r²SCAN+rVV10": 0.8, "optB88-vdW": 0.78, "RPBE": 0.69, "range": "0.11 eV, 14% of their mean size (0.03 eV without RPBE)"}, "reaction_energy_eV": {"rev-vdW-DF2": -0.44, "r²SCAN+rVV10": -0.64, "optB88-vdW": -0.43, "RPBE": -0.51, "range": "0.21 eV, 42% of their mean size (0.21 eV without RPBE)", "signs": "agree"}, "rates": {"about": "By transition-state theory, at kT/h over the highest in free energy of the top and the two sides, with no tunnelling, diffusion or count of equivalent paths. Where two fragments meet, a constant is per site, and is to be multiplied by both coverages. The adsorbate's atoms vibrate harmonically on a rigid slab, with imaginary modes and those under 50 cm⁻¹ raised to that, which understates the entropy of what is loosely bound.", "°C": [200, 300, 400], "forward": {"rev-vdW-DF2_zero_point_change_to_the_top_eV": -0.07, "rev-vdW-DF2_prefactor_over_the_top_at_300_°C_per_s": "1.0e+13", "log10_rate_constant_per_s": {"rev-vdW-DF2": [5.5, 6.8, 7.8], "r²SCAN+rVV10": [5.2, 6.6, 7.6], "optB88-vdW": [5.4, 6.8, 7.7], "RPBE": [6.3, 7.5, 8.4], "range": [1.1, 0.9, 0.8], "range_without_RPBE": [0.3, 0.2, 0.2]}}, "backward": {"rev-vdW-DF2_zero_point_change_to_the_top_eV": -0.03, "rev-vdW-DF2_prefactor_over_the_top_at_300_°C_per_s": "8.5e+12", "log10_rate_constant_per_s": {"rev-vdW-DF2": [0.3, 2.5, 4.1], "r²SCAN+rVV10": [-2.1, 0.6, 2.4], "optB88-vdW": [0.3, 2.5, 4.1], "RPBE": [0.3, 2.6, 4.1], "range": [2.4, 2.0, 1.7], "range_without_RPBE": [2.4, 1.9, 1.7]}}}, "in_rev-vdW-DF2": {"apart": {"cyclo[C(CH2CH3)(SiH2)CHCHCHCH]*": "Si to 2 Ni; H to 1 Ni; C to 1 Si (×2); C to 1 Ni (×2)", "(EtCp)*": "C to 1 Si (×3); C to 1 Ni (×2)", "SiH2*": "Si to 1 Ni and 2 Si; H to 1 Ni"}, "along_the_path": {"before": {"eV_against_the_top_on_the_structures_mesh": -0.57, "parting_C8–Si9_Å": 1.94, "bonded": "Si to 1 Si; H to 1 Ni; C to 1 Ni (×2); C to 1 Si (×2)"}, "top": {"eV_against_the_top_on_the_structures_mesh": 0.0, "parting_C8–Si9_Å": 2.58, "bonded": "Si to 1 Ni and 2 Si; H to 1 Ni; C to 1 Ni (×2); C to 1 Si (×2)"}, "after": {"eV_against_the_top_on_the_structures_mesh": -0.44, "parting_C8–Si9_Å": 3.62, "bonded": "Si to 1 Ni and 2 Si; H to 1 Ni; C to 1 Ni; C to 2 Ni; C to 1 Si (×2)"}}, "at_the_top": {"bonds_to_the_slab_Å": {"Si9–Si(s)": [2.32, 2.49], "Si9–Ni(s)": [2.51], "H10–Ni(s)": [1.68], "C12–Ni(s)": [2.14], "C14–Ni(s)": [2.13], "C16–Si(s)": [1.97], "C18–Si(s)": [1.94]}, "own_bonds_Å": {"C1–C5": 1.53, "C5–C8": 1.53, "Si9–H10": 1.6, "Si9–H11": 1.5, "C8–C12": 1.47, "C12–C14": 1.43, "C14–C16": 1.52, "C8–C18": 1.51, "C16–C18": 1.56}, "bader_charge_e": -1.3, "bader_charges_e": {"C1": 0.03, "C5": 0.06, "C8": -0.12, "Si9": 1.17, "C12": -0.12, "C14": -0.14, "C16": -0.55, "C18": -0.57}, "work_function_eV": {"clean": 5.01, "with_it": 4.07}, "d_band_centre_of_the_bonded_atoms_when_clean_eV": -1.77, "largest_move_of_a_slab_atom_Å": 0.3, "wavenumbers_cm-1": "212i 81 105 143 168 180 207 234 261 300 313 324 386 416 463 558 605 632 650 656 713 751 781 814 859 881 933 962 1008 1019 1026 1043 1054 1073 1148 1172 1204 1219 1244 1280 1306 1321 1369 1413 1444 1447 1500 2106 2844 2889 2948 2953 2957 3010 3015 3017 3059", "structure_Å": "C1 0.00 0.00 4.19; H2 -0.14 -0.08 5.28; H3 -0.45 -0.89 3.73; H4 -0.58 0.87 3.85; C5 1.49 0.13 3.86; H6 2.03 -0.76 4.21; H7 1.90 0.98 4.45; C8 1.85 0.43 2.41; Si9 1.06 -1.86 1.51; H10 -0.40 -1.20 1.42; H11 1.19 -2.45 2.88; C12 3.29 0.56 2.16; H13 4.01 -0.08 2.69; C14 3.61 1.90 1.79; H15 4.51 2.39 2.18; C16 2.33 2.72 1.67; H17 2.25 3.40 2.54; C18 1.21 1.63 1.76; H19 0.35 1.99 2.35; Si(s) 2.64 -1.14 -0.03; Si(s) 0.51 -3.80 0.07; Ni(s) -0.99 -2.01 0.07; Ni(s) 4.11 0.61 0.18; Si(s) 2.59 3.82 0.06; Si(s) 0.43 1.44 -0.01"}}, "run_times": ["a search for a fragment's poses with the learned potential PET-MAD (99 atoms): 978 s on 16 vCPUs (Intel Xeon).", "a search for a step's saddles with the learned potential PET-MAD (99 atoms): 698 s on 16 vCPUs (AMD EPYC).", "rev-vdW-DF2 search for a saddle and its ends in our DFT code, with the learned potential PET-MAD choosing the steps (99 atoms): 1,364 s on 16 vCPUs (Intel Xeon).", "rev-vdW-DF2 relaxation of a slab in our DFT code (80 atoms): 40 s on 16 vCPUs (Intel Xeon).", "rev-vdW-DF2 single point on a slab in our DFT code, with a search for lower electronic states, 3 runs (80 to 99 atoms): 38 to 878 s each on 16 vCPUs (Intel Xeon).", "r²SCAN+rVV10 single point on a slab in our DFT code, with a search for lower electronic states, 2 runs (80 to 99 atoms): 196 to 477 s each on 16 vCPUs (AMD EPYC, Intel Xeon).", "optB88-vdW single point on a slab in our DFT code, with a search for lower electronic states, 2 runs (80 to 99 atoms): 35 to 103 s each on 16 vCPUs (AMD EPYC, Intel Xeon).", "RPBE single point on a slab in our DFT code, with a search for lower electronic states, 2 runs (80 to 99 atoms): 28 to 67 s each on 16 vCPUs (AMD EPYC).", "searches for saddles and their ends with a learned potential, and not DFT (99 atoms): 27 s on one shared H100.", "rev-vdW-DF2 force constants of an adsorbate by finite differences in our DFT code, 4 runs (99 atoms): 323 to 791 s each on 16 vCPUs (AMD EPYC)."]}